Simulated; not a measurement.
{"step": "AlCpI* → Al(Cp)* + I*", "abbreviations": {"Cp": "cyclopentadienyl, C5H5"}, "face": "D0₂₃-ZrAl₃(110)", "about": "Part of a network of reactions for the thermal atomic layer deposition of ZrAl3 on itself. The slab was cut from the crystal at rev-vdW-DF2's lattice (a = 4.007, c = 17.296 Å), and is 8.6 Å thick, with its lowest 57% of atoms held and Al outermost. In rev-vdW-DF2 it had the lowest surface energy of 26 endings of 5 low-index faces that aren't polar, each in its smallest cell, at chemical potentials midway between those of the film's equilibria with its two neighbouring solids. In rev-vdW-DF2's tests of this slab with Cl, CO and an adatom, a finer k-mesh than the energies' moved an energy of adsorption by up to 0.03 eV (1.9%), a wider cell (where the site was the same) by 0.01 eV (0.7%), and more held layers by 0.05 eV (3.6%), where the percentages are of those energies' mean size. The film is taken to be this form of the crystal, though it may grow in another, or be amorphous.", "method": "Plane-wave PAW DFT in our DFT code. rev-vdW-DF2 made the structures and vibrations, from starts that learned potentials proposed, and r²SCAN+rVV10, optB88-vdW and RPBE are single points on those structures. optB88-vdW is close kin to rev-vdW-DF2, so their agreement shows little, and RPBE has no dispersion, so it binds large fragments too weakly. A star marks what is adsorbed. Each fragment is alone in its cell on a clean face, where a film that grows is crowded and rough. Energies are electronic, with no zero-point energy unless they say so. The slab is Al66Zr18, with its lowest 48 atoms held, in a cell of 1.47 nm² by 25 Å, with a dipole correction. Its k-mesh is 2×2 shifted for structures and 3×3 shifted for energies, which are extrapolated from a Gaussian smearing of 0.2 eV. Each energy had a search for lower electronic states. rev-vdW-DF2's also tested for a magnet, and the other methods have spin only where it found one. Wavenumbers are with the slab held still, so by the reduced mass the stretch of a bond to one of its atoms is too low, by up to about half where that atom is much the lighter. Reactants and products are each at their lowest found, and apart, from runs that aren't among those timed here. Atoms count as bonded within 1.22 times the sum of their covalent radii plus 0.1 Å, and hollows of different stacking aren't told apart.", "search": "The learned potential PET-MAD began 18 scans and 40 guesses with the bonds half made, and refined the lowest, which it also tried at 24 other places. Another learned potential climbed from 32 copies of the lowest tops. DFT tried 2 of the lowest paths, and a lower one may exist. Moves between sites and conformers are taken to be faster than the step. One calculator jumped between all these structures, which is the likely cause of any warning on its trajectory's energy.", "known_errors": ["Against 15 barriers of small molecules on Ru, Rh, Ir and NiAl, derived from measurements (three are those of functionals that match molecular beams, one of them RPBE), the mean absolute error was 0.41 eV (46% of the mean size) in rev-vdW-DF2, 0.50 (55%) in r²SCAN+rVV10, 0.35 (39%) in optB88-vdW and 0.16 (18%) in RPBE. On average rev-vdW-DF2 put the 7 from the gas 0.56 eV (77%) too low, the 5 splittings on the surface 0.29 eV (31%) too low and the 3 recombinations 0.28 eV (22%) too high. In rev-vdW-DF2, 29 differences between them of over 0.2 eV (0.87 on average) were 58% off, and 86% had the right sign. So rev-vdW-DF2 missed our pass mark (0.2 eV and 25%, with differences under 50% off and 85% right in sign). RPBE met it. Trends between faces are barely tested. No measured case had a halogen, a precursor or a large ligand, or was on Mo or a silicide.", "In all 26 whole reactions that were checked against tabulated enthalpies (of metal halides, carbonyls and RuO₄), all four methods put the way from the gaseous precursor to the film too far uphill, by a mean 1.6 to 1.9 eV a molecule (47% to 57% of the mean size). Their spread doesn't show this error, and how it's shared among the steps is unknown.", "A random 162 steps were searched again on PET-MAD alone, about three times as hard and from another seed. In rev-vdW-DF2 its top was over 0.1 eV lower (about 14% of a typical barrier) in 24, and that much higher in 11. Only 10 of the lower ones were converged saddles that lead to the products, and those were at most 0.5 eV lower.", "As a test of the program alone, VASP made r²SCAN+rVV10 single points on the same structures for 1099 steps of smaller fragments without spin. Its barriers differed from our DFT code's by a mean 0.004 eV (0.6% of their mean size), and by at most 0.03."], "outcome": "The top is a saddle that was converged on DFT's forces, with a negative curvature along its mode. DFT relaxations from its two sides gave the structures before and after it. Those could stop at 0.05 eV/Å, so either may be a shelf and no true minimum.", "top_above_the_reactants_eV": {"rev-vdW-DF2": 0.01, "r²SCAN+rVV10": 0.02, "optB88-vdW": 0.01, "RPBE": 0.0, "range": "0.02 eV, of values near zero (0.01 eV without RPBE)"}, "reaction_energy_eV": {"rev-vdW-DF2": -0.14, "r²SCAN+rVV10": -0.22, "optB88-vdW": -0.11, "RPBE": -0.37, "range": "0.26 eV, 124% of their mean size (0.11 eV without RPBE)", "signs": "agree"}, "rates": {"about": "By transition-state theory, at kT/h over the highest in free energy of the top and the two sides, with no tunnelling, diffusion or count of equivalent paths. Where two fragments meet, a constant is per site, and is to be multiplied by both coverages. The adsorbate's atoms vibrate harmonically on a rigid slab, with imaginary modes and those under 50 cm⁻¹ raised to that, which understates the entropy of what is loosely bound.", "°C": [200, 300, 400], "forward": {"rev-vdW-DF2_zero_point_change_to_the_top_eV": -0.01, "rev-vdW-DF2_prefactor_over_the_top_at_300_°C_per_s": "2.4e+12", "log10_rate_constant_per_s": {"rev-vdW-DF2": [12.4, 12.4, 12.4], "r²SCAN+rVV10": [12.2, 12.3, 12.3], "optB88-vdW": [12.3, 12.3, 12.4], "RPBE": [12.4, 12.4, 12.4], "range": [0.2, 0.1, 0.1], "range_without_RPBE": [0.2, 0.1, 0.1]}}, "backward": {"rev-vdW-DF2_zero_point_change_to_the_top_eV": -0.02, "rev-vdW-DF2_prefactor_over_the_top_at_300_°C_per_s": "1.3e+12", "log10_rate_constant_per_s": {"rev-vdW-DF2": [10.8, 11.1, 11.2], "r²SCAN+rVV10": [9.9, 10.3, 10.5], "optB88-vdW": [11.0, 11.2, 11.4], "RPBE": [8.4, 9.1, 9.6], "range": [2.6, 2.1, 1.8], "range_without_RPBE": [1.1, 0.9, 0.9]}}}, "in_rev-vdW-DF2": {"apart": {"AlCpI*": "Al to 4 Al and 1 Zr; I to 1 Al", "Al(Cp)*": "Al to 4 Al and 1 Zr", "I*": "I to 2 Al"}, "along_the_path": {"before": {"eV_against_the_top_on_the_structures_mesh": -0.01, "parting_Al1–I12_Å": 2.91, "bonded": "Al to 4 Al and 1 Zr; I to 1 Al"}, "top": {"eV_against_the_top_on_the_structures_mesh": 0.0, "parting_Al1–I12_Å": 3.14, "bonded": "Al to 4 Al and 1 Zr; I to 1 Al"}, "after": {"eV_against_the_top_on_the_structures_mesh": -0.16, "parting_Al1–I12_Å": 4.22, "bonded": "Al to 3 Al and 1 Zr; I to 2 Al"}}, "at_the_top": {"bonds_to_the_slab_Å": {"Al1–Zr(s)": [2.67], "Al1–Al(s)": [2.85, 2.89, 3.06, 3.06], "I12–Al(s)": [2.75]}, "own_bonds_Å": {"Al1–C2": 2.49, "C2–C4": 1.4, "C4–C6": 1.43, "C6–C8": 1.4, "Al1–C10": 2.09, "C2–C10": 1.46, "C8–C10": 1.44, "Al1–I12": 3.14}, "bader_charge_e": -0.77, "bader_charges_e": {"Al1": 0.62, "C2": -0.15, "C4": -0.07, "C6": -0.16, "C8": -0.1, "C10": -0.49, "I12": -0.69}, "work_function_eV": {"clean": 4.21, "with_it": 4.04}, "d_band_centre_of_the_bonded_atoms_when_clean_eV": 1.24, "largest_move_of_a_slab_atom_Å": 0.11, "wavenumbers_cm-1": "20i 30 42 70 73 91 106 115 159 186 196 414 584 616 737 758 768 818 820 854 883 973 993 1048 1053 1099 1235 1312 1357 1399 1443 3089 3108 3119 3126 3138", "structure_Å": "Al1 0.00 0.00 1.20; C2 -1.49 0.75 3.04; H3 -2.04 -0.14 3.34; C4 -2.03 1.96 2.60; H5 -3.09 2.16 2.44; C6 -0.97 2.88 2.38; H7 -1.09 3.92 2.10; C8 0.25 2.24 2.68; H9 1.24 2.68 2.64; C10 -0.04 0.89 3.08; H11 0.63 0.27 3.68; I12 -0.12 -2.83 2.55; Zr(s) 0.24 0.05 -1.47; Al(s) 2.80 -0.42 0.04; Al(s) 0.84 -2.44 0.00; Al(s) -2.40 0.58 -0.29; Al(s) -0.32 2.68 -0.24"}}, "run_times": ["a search for a fragment's poses with the learned potential PET-MAD (96 atoms): 1,229 s on 16 vCPUs (Intel Xeon).", "a search for a step's saddles with the learned potential PET-MAD (96 atoms): 1,579 s on 16 vCPUs (Intel Xeon).", "rev-vdW-DF2 search for a saddle and its ends in our DFT code, with the learned potential PET-MAD choosing the steps, 2 runs (96 atoms): 269 to 1,757 s each on 16 vCPUs (Intel Xeon).", "rev-vdW-DF2 relaxation of a slab in our DFT code (84 atoms): 34 s on 16 vCPUs (Intel Xeon).", "rev-vdW-DF2 single point on a slab in our DFT code, with a search for lower electronic states, 3 runs (84 to 96 atoms): 63 to 757 s each on 16 vCPUs (AMD EPYC, Intel Xeon).", "r²SCAN+rVV10 single point on a slab in our DFT code, with a search for lower electronic states, 2 runs (84 to 96 atoms): 99 to 129 s each on 16 vCPUs (AMD EPYC).", "optB88-vdW single point on a slab in our DFT code, with a search for lower electronic states, 2 runs (84 to 96 atoms): 44 to 56 s each on 16 vCPUs (AMD EPYC).", "RPBE single point on a slab in our DFT code, with a search for lower electronic states, 2 runs (84 to 96 atoms): 31 to 40 s each on 16 vCPUs (AMD EPYC).", "searches for saddles and their ends with a learned potential, and not DFT (96 atoms): 22 s on one shared H100.", "rev-vdW-DF2 force constants of an adsorbate by finite differences in our DFT code, 2 runs (96 atoms): 540 to 679 s each on 16 vCPUs (AMD EPYC, Intel Xeon)."]}